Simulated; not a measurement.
{"formula": "SrMnIrO6", "space_group": "P312", "property": "magnetic ordering temperature, exchange couplings and magnons", "method": {"name": "r²SCAN linear response, with a classical Monte Carlo", "program": "The DFT code and UppASD 6.0.2"}, "notes": ["The spins are turned slightly, with all the electrons free to relax, and the energy is mapped on E = −Σ J e·e over pairs of unit vectors, so a positive J favours parallel spins.", "The magnons are from linear spin-wave theory without anisotropy.", "The response leaves out the U with which the crystal was relaxed.", "The Curie–Weiss temperature is much rougher than an ordering temperature, and can have the wrong sign where couplings compete.", "A coupling's neighbours are the number of such pairs that an atom of its first site has, on average.", "With the same couplings, quantum spins S would have mean-field and Curie–Weiss temperatures (S + 1)/S times as large as these classical ones.", "The values leave out spin–orbit coupling.", "The remaining notes are on the crystal's structure and ground state.", "The magnetic orders were compared without spin–orbit coupling, which is strong on Ir, and can change which is lowest.", "r²SCAN+U can choose the wrong magnetic order, or give one to a crystal that really has none."], "caution": "The crystal's structure or ground state is in some doubt; see the notes after the results.", "values": {"neel_temperature_K": 196, "mean_field_temperature_K": 440, "curie_weiss_temperature_K": -557, "model_keeps_the_order": true, "magnon_bandwidth_meV": 84, "fastest_magnon_speed_km_per_s": 25, "slowest_magnon_speed_km_per_s": 9.3, "mean_spins_with_what_they_induce_μB": {"Mn": 2.77, "Ir": 2.75}, "chief_couplings": [{"pair": "Mn–Ir", "distance_Å": 2.93, "neighbours": 3, "spins": "opposed", "J_meV": -40.5}, {"pair": "Mn–Mn", "distance_Å": 5.08, "neighbours": 6, "spins": "parallel", "J_meV": -0.9}, {"pair": "Ir–Ir", "distance_Å": 5.08, "neighbours": 6, "spins": "parallel", "J_meV": -3.7}, {"pair": "Ir–Ir", "distance_Å": 5.37, "neighbours": 2, "spins": "opposed", "J_meV": -1.7}]}, "structure": {"cell": {"a": 5.08, "c": 5.366}, "sites": [["Sr", "1a", 0, 0, 0], ["Mn", "1d", "1/3", "2/3", 0.5], ["Ir", "1f", "2/3", "1/3", 0.5], ["O", "6l", 0.0045, 0.379, 0.6961]], "relaxed_in": "r²SCAN+U (U = 1.7 eV on Mn)", "starting_structure": "a calculated one from the Alexandria database"}, "ground_state": {"method": "r²SCAN+U", "program": "dft", "energy_above_hull_meV_per_atom": 0, "magnetic_order": "antiferromagnetic"}, "notes_on_the_results": {"notes": ["In this calculation it is an insulator. The moment on O (0.18 μB) counts as induced, and not as a spin. Induced moments are by Hirshfeld's partitioning.", "All of one atom's couplings add up to: Mn +119, Ir +108 meV. In such a sum each counts as positive where it favours this order. The model fades them out between 7 and 14 Å, and each sum is of the faded ones, though the chief couplings are given whole. In the model, parallel spins lie 129 meV per spin above this order, with the structure held.", "In the model this order is stable against every small turn, so no spiral, canting or other order lies lower.", "The response is on a k-mesh of 147 points, with a smearing of 0.05 eV.", "Moments on 4d and 5d elements, here Ir, often shrink when they're turned far, which this model leaves out.", "For Cr, Mn, Fe and Ni, r²SCAN's couplings are usually too strong (judging by Alaei et al., arXiv:2504.15764). Classical spins order too low, which partly hides that in the temperature.", "The remaining notes are on the crystal's structure and ground state.", "The crystal has moments on Ir, which has no U, and in our tests on such compounds the gap in r²SCAN+U was typically a third of HSE06's."]}, "run_times": {"this_property": ["r²SCAN single point (18 atoms, 75 k-points, spin-polarised, light settings): 13 s on 4 vCPUs (AMD EPYC).", "r²SCAN single point with exchange couplings (18 atoms, 147 k-points, spin-polarised): 4.8 min on 16 vCPUs (Intel Xeon).", "UppASD, classical Heisenberg Monte Carlo temperature scan with the model's ground state and spin waves (4 spins and 398 couplings per cell, supercells of some thousands of spins): 4.0 min on 2 vCPUs (AMD EPYC).", "Together these used 86 vCPU-minutes."]}}